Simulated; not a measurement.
{"material": "amorphous SiO₂/largely crystalline HfO₂ with an oxide layer of 50% Tm and 50% Y", "family": "dipole layers between amorphous silica and largely crystalline hafnia", "design": {"dopant": "Y", "codopant": "Tm", "share": 50}, "added_cations_1e14_per_cm2": {"Tm": 3.63, "Y": 3.63}, "method": "Learned potentials made this structure. NEP89 quenched the two films, and PET-MAD relaxed them, and then, with every mass set to 25 u, melted the middle of the stack at 5000 K, held it at 3200 K for 4.5 ps, cooled it to 1400 K in 9 ps and then to 100 K, and relaxed it. r²SCAN in our DFT code at 500 eV (PAW, Γ point, dipole correction) then relaxed it for up to 12 steps, towards 0.12 eV/Å. Atoms tagged 0 stayed where the potentials put them, and those tagged 2 moved as one body. The undoped stacks' and crystalline oxides' values were calculated beforehand in our DFT code, with the same PAW files. A threshold shift is the vacuum step of a blank, which is the same stack with a layer of HfO₂, less this stack's. The learned potential is poor for open 4f shells, so it melted Lu in place of Tm, and only the DFT relaxation tells the two apart. There Tm is trivalent, with its 4f electrons held in the core, so their levels are left out of the gap.", "check_against_measurements": "This method missed its check: for six elements, differences between mean shifts were 0.32 V off, where 0.25 was allowed and predicting no change gives 0.44. That supports a large change's direction, and not its size. The other quantities are unchecked. No measured shift was compared for Tm. Measured with Y alone, in other stacks: −0.14 V for 0.1 nm of its oxide, and −0.22 V for 0.7 nm (Zheng et al., IEEE Transactions on Electron Devices, 2022).", "limits": "There is no silicon channel, gate metal or fixed charge, and the layer was put at the interface by hand. The potentials have no explicit long-range electrostatics. PET-MAD's energies favour large dipoles more than r²SCAN's do, so it probably exaggerates differences between layers. The slab's free faces can set its gap. The melt's height is fixed by an assumed volume for each oxide, which the added thickness mostly repeats.", "note": "This is one small glass. Its step scatters from glass to glass by 0.6 to 1.2 V, depending on the layer, so only the mean of many is a prediction. A state's shares are as our DFT code divides it among the atoms, and another division would give other shares.", "caution": "Some of these results are doubtful; see the notes after them.", "zero_of_the_shifts": "The blank only adds HfO₂ to HfO₂, which should shift nothing, yet its vacuum step lies 0.26 ± 0.05 V from that of the stack with no layer, for an unknown cause. So the zero of these shifts is unsure by about that much, and those from the blank were mostly more negative than the measured ones.", "threshold_shift_of_all_cells_V": {"mean": -0.305, "standard_error": 0.077, "cells": 127, "mean_from_the_stack_with_no_layer": -0.043}, "r2SCAN": {"vacuum_step_hafnia_less_silica_eV": -1.57, "slab_gap_eV": 4.303, "highest_filled_state_shares": {"O": 0.96, "Si": 0.01, "Hf": 0.02, "Y": 0.01, "Tm": 0.0}, "lowest_empty_state_shares": {"O": 0.44, "Si": 0.02, "Hf": 0.4, "Y": 0.11, "Tm": 0.03}, "threshold_shift_V": -0.374, "largest_force_left_eV_per_angstrom": 0.105, "dopants": {"Tm": {"effective_coordination_number": 5.21, "oxygen_bond_angstrom": 2.235, "share_of_its_oxygens_on_Si": 0.65, "share_of_its_oxygens_on_Hf": 0.45}, "Y": {"effective_coordination_number": 5.6, "oxygen_bond_angstrom": 2.296, "share_of_its_oxygens_on_Si": 0.68, "share_of_its_oxygens_on_Hf": 0.37}}, "Si_O_Si_bridges": 38, "oxygens_on_one_Si": 20, "O_O_bonds": 0}, "structure_from_the_learned_potentials": {"cell_angstrom": [10.5, 10.5, 29.0], "elements": "O O O O O Si Si O Si Si Si Si O O O O O O Si O O O Si O Si Si O Si Si O O O O O O Si O O O O Si O O O O Si Si Si O O O Si Si Si O O O O O O O Si O O O Si O O Si Si O O Hf Hf O Hf Hf O Hf O O O O O Hf O O O O Hf O O Hf Hf Hf Hf Hf O Hf O O Hf Hf O O O O O O O O Hf O O Hf O Hf O O O O O Hf O O Hf O O O O O Hf O O O O Hf O Hf O O O Hf O O O Y Tm Tm O O O O Y O Tm O O Y Y O Tm O O", "tags": "11100010101011010011110001001100010111001110101101010011110111000111000021212112221112111112212111112221211122222222222121111112212221112112122211111111111111111111", "positions_angstrom": [[7.36, 0.773, 9.468], [1.209, 7.891, 9.644], [0.438, 0.11, 11.901], [3.056, 2.138, 5.228], [9.836, 2.84, 7.521], [6.588, 8.017, 8.477], [8.432, 6.016, 11.486], [6.633, 6.939, 7.273], [2.745, 8.249, 9.257], [5.746, 5.693, 6.785], [8.105, 1.757, 13.132], [9.728, 3.36, 5.966], [9.041, 9.603, 10.551], [4.352, 9.325, 12.858], [7.892, 8.933, 8.323], [2.822, 0.528, 11.115], [4.562, 0.267, 6.395], [6.863, 2.815, 7.461], [6.125, 6.437, 11.165], [1.345, 2.601, 11.862], [7.397, 2.14, 11.7], [6.204, 7.434, 9.905], [1.737, 2.535, 6.062], [1.404, 1.349, 7.138], [3.181, 6.99, 6.641], [0.535, 6.411, 9.889], [0.522, 5.616, 8.47], [4.098, 9.515, 7.262], [9.583, 9.765, 12.086], [6.667, 5.372, 15.525], [2.936, 9.624, 8.413], [5.341, 8.984, 8.151], [10.031, 4.957, 6.091], [8.493, 0.159, 12.99], [1.696, 6.51, 6.24], [1.333, 1.215, 11.105], [3.558, 8.562, 10.65], [4.338, 6.52, 14.772], [3.284, 7.019, 8.275], [5.412, 4.876, 8.147], [4.024, 9.992, 11.421], [0.666, 1.481, 9.617], [7.176, 5.199, 10.798], [1.871, 3.975, 6.83], [3.409, 0.612, 14.809], [6.883, 3.196, 5.866], [1.235, 4.839, 15.286], [2.196, 10.087, 15.172], [3.531, 8.483, 6.139], [2.346, 9.796, 16.786], [0.426, 2.668, 5.106], [5.031, 5.422, 15.8], [5.512, 3.273, 8.261], [0.095, 1.511, 8.093], [9.464, 6.547, 10.366], [7.332, 7.111, 12.184], [1.326, 5.708, 11.095], [1.82, 3.299, 15.1], [6.562, 4.777, 5.736], [5.393, 0.373, 11.12], [9.745, 8.527, 13.113], [8.497, 10.185, 9.123], [9.449, 0.382, 7.995], [4.343, 6.039, 6.061], [8.344, 2.953, 5.258], [6.421, 1.512, 10.538], [5.607, 2.696, 9.775], [4.745, 6.199, 11.856], [0.892, 5.282, 6.931], [4.426, 1.811, 6.019], [4.299, 2.592, 7.442], [5.72, 2.302, 5.171], [7.381, 1.775, 23.464], [0.425, 3.088, 19.815], [2.128, 0.632, 23.884], [0.47, 8.22, 19.698], [3.88, 1.782, 23.464], [5.618, 9.705, 20.214], [9.322, 5.624, 17.5], [2.125, 5.885, 23.892], [0.377, 3.035, 21.885], [9.128, 8.325, 23.833], [0.219, 6.512, 18.778], [0.372, 4.194, 18.142], [5.714, 0.28, 18.292], [5.632, 0.631, 23.887], [0.691, 0.212, 14.84], [2.119, 1.884, 19.987], [2.11, 9.459, 20.133], [7.29, 3.261, 19.57], [3.773, 1.03, 18.457], [0.375, 5.56, 22.077], [3.875, 7.035, 23.461], [1.761, 0.424, 18.547], [9.128, 9.693, 22.355], [3.909, 2.882, 19.607], [8.971, 0.086, 18.383], [5.69, 0.852, 16.353], [7.253, 8.032, 19.696], [4.497, 5.976, 17.218], [9.125, 5.883, 23.894], [0.377, 1.778, 23.464], [5.629, 9.696, 22.359], [4.623, 8.994, 17.929], [5.627, 5.887, 23.891], [8.126, 6.603, 18.737], [7.547, 1.262, 19.215], [2.146, 4.423, 20.236], [7.38, 0.31, 22.066], [5.627, 3.074, 23.839], [9.128, 3.07, 23.847], [2.127, 9.699, 22.355], [2.124, 8.326, 23.827], [0.377, 8.286, 21.874], [7.378, 7.032, 23.464], [0.377, 0.313, 22.069], [9.127, 4.442, 22.372], [7.387, 3.033, 21.885], [5.624, 8.328, 23.833], [1.556, 5.566, 13.865], [3.878, 8.287, 21.875], [5.573, 4.044, 20.284], [2.069, 5.349, 18.393], [1.369, 1.709, 17.027], [8.025, 3.958, 17.738], [0.068, 2.088, 15.542], [4.749, 3.796, 15.625], [7.382, 8.282, 21.877], [3.877, 5.56, 22.078], [2.585, 7.277, 18.819], [3.881, 0.313, 22.071], [5.628, 4.448, 22.369], [2.129, 3.073, 23.839], [9.101, 0.865, 16.441], [9.113, 3.981, 20.268], [5.678, 2.534, 18.312], [0.376, 7.034, 23.461], [5.572, 7.023, 19.942], [4.125, 8.258, 19.74], [9.126, 0.626, 23.885], [9.132, 9.169, 20.152], [7.38, 5.559, 22.078], [2.125, 4.446, 22.368], [3.879, 3.035, 21.882], [10.343, 1.294, 19.199], [10.178, 4.38, 15.629], [3.31, 7.719, 16.558], [3.449, 2.228, 16.332], [7.825, 6.727, 14.388], [3.178, 3.712, 17.982], [0.202, 9.432, 18.137], [9.1, 5.356, 12.78], [1.798, 5.859, 16.415], [5.737, 10.344, 14.381], [7.256, 8.794, 14.795], [0.515, 4.346, 12.484], [6.91, 1.784, 14.228], [7.346, 9.376, 18.116], [3.167, 7.129, 13.002], [6.725, 2.933, 16.221], [9.247, 7.097, 15.958], [9.333, 9.247, 15.118], [2.369, 8.568, 14.6], [9.428, 2.499, 13.722]]}, "structure_after_r2SCAN": {"cell_angstrom": [10.5, 10.5, 29.0], "elements": "O O O O O Si Si O Si Si Si Si O O O O O O Si O O O Si O Si Si O Si Si O O O O O O Si O O O O Si O O O O Si Si Si O O O Si Si Si O O O O O O O Si O O O Si O O Si Si O O Hf Hf O Hf Hf O Hf O O O O O Hf O O O O Hf O O Hf Hf Hf Hf Hf O Hf O O Hf Hf O O O O O O O O Hf O O Hf O Hf O O O O O Hf O O Hf O O O O O Hf O O O O Hf O Hf O O O Hf O O O Y Tm Tm O O O O Y O Tm O O Y Y O Tm O O", "tags": "11100010101011010011110001001100010111001110101101010011110111000111000021212112221112111112212111112221211122222222222121111112212221112112122211111111111111111111", "positions_angstrom": [[7.286, 0.756, 9.368], [1.207, 7.919, 9.627], [0.57, 0.014, 11.817], [3.056, 2.138, 5.228], [9.836, 2.84, 7.521], [6.588, 8.017, 8.477], [8.434, 6.042, 11.392], [6.633, 6.939, 7.273], [2.746, 8.251, 9.246], [5.746, 5.693, 6.785], [8.213, 1.906, 12.98], [9.728, 3.36, 5.966], [9.017, 9.691, 10.547], [4.41, 9.342, 12.805], [7.892, 8.933, 8.323], [2.915, 0.557, 11.001], [4.562, 0.267, 6.395], [6.863, 2.815, 7.461], [6.106, 6.403, 11.108], [1.415, 2.57, 11.823], [7.532, 2.2, 11.524], [6.169, 7.442, 9.887], [1.737, 2.535, 6.062], [1.404, 1.349, 7.138], [3.181, 6.99, 6.641], [0.518, 6.443, 9.856], [0.522, 5.616, 8.47], [4.098, 9.515, 7.262], [9.634, 9.82, 12.05], [6.676, 5.625, 15.378], [2.936, 9.624, 8.413], [5.341, 8.984, 8.151], [10.031, 4.957, 6.091], [8.645, 0.321, 12.948], [1.696, 6.51, 6.24], [1.404, 1.196, 11.054], [3.57, 8.57, 10.637], [4.34, 6.741, 14.596], [3.284, 7.019, 8.275], [5.412, 4.876, 8.147], [4.083, 10.016, 11.381], [0.67, 1.484, 9.607], [7.187, 5.2, 10.719], [1.871, 3.975, 6.83], [3.384, 0.815, 14.52], [6.883, 3.196, 5.866], [1.207, 5.092, 15.1], [2.189, 10.294, 14.919], [3.531, 8.483, 6.139], [2.379, 10.04, 16.542], [0.426, 2.668, 5.106], [5.036, 5.649, 15.614], [5.512, 3.273, 8.261], [0.095, 1.511, 8.093], [9.44, 6.632, 10.278], [7.314, 7.12, 12.09], [1.304, 5.7, 11.023], [1.792, 3.552, 14.86], [6.562, 4.777, 5.736], [5.476, 0.425, 11.197], [9.683, 8.585, 13.092], [8.474, 10.202, 9.099], [9.449, 0.382, 7.995], [4.343, 6.039, 6.061], [8.344, 2.953, 5.258], [6.455, 1.542, 10.484], [5.584, 2.706, 9.773], [4.72, 6.15, 11.774], [0.892, 5.282, 6.931], [4.426, 1.811, 6.019], [4.299, 2.592, 7.442], [5.72, 2.302, 5.171], [7.4, 2.012, 23.189], [0.47, 3.321, 19.551], [2.147, 0.868, 23.609], [0.487, 8.448, 19.419], [3.899, 2.019, 23.189], [5.623, 9.966, 19.939], [9.388, 5.82, 17.334], [2.144, 6.122, 23.617], [0.396, 3.272, 21.61], [9.147, 8.562, 23.558], [0.291, 6.697, 18.597], [0.457, 4.403, 17.874], [5.735, 0.508, 18.02], [5.652, 0.868, 23.612], [0.678, 0.436, 14.664], [2.155, 2.112, 19.727], [2.111, 9.697, 19.866], [7.311, 3.505, 19.322], [3.8, 1.244, 18.205], [0.394, 5.797, 21.802], [3.894, 7.272, 23.187], [1.793, 0.646, 18.295], [9.147, 9.93, 22.08], [3.943, 3.1, 19.342], [8.983, 0.336, 18.204], [5.654, 1.108, 16.084], [7.277, 8.267, 19.434], [4.434, 6.168, 17.028], [9.144, 6.12, 23.62], [0.396, 2.015, 23.19], [5.648, 9.933, 22.084], [4.665, 9.217, 17.649], [5.646, 6.124, 23.616], [8.202, 6.833, 18.574], [7.559, 1.504, 18.993], [2.184, 4.655, 19.975], [7.399, 0.547, 21.792], [5.646, 3.31, 23.564], [9.148, 3.307, 23.572], [2.146, 9.936, 22.08], [2.144, 8.563, 23.552], [0.396, 8.523, 21.6], [7.397, 7.269, 23.189], [0.396, 0.55, 21.794], [9.146, 4.679, 22.097], [7.406, 3.27, 21.611], [5.643, 8.564, 23.558], [1.533, 5.802, 13.686], [3.898, 8.524, 21.6], [5.592, 4.295, 20.011], [2.169, 5.583, 18.143], [1.416, 1.946, 16.795], [8.053, 4.18, 17.502], [0.083, 2.3, 15.376], [4.776, 4.029, 15.393], [7.402, 8.519, 21.602], [3.896, 5.796, 21.804], [2.604, 7.543, 18.559], [3.9, 0.55, 21.796], [5.647, 4.684, 22.094], [2.149, 3.309, 23.564], [9.101, 1.138, 16.266], [9.148, 4.222, 19.987], [5.708, 2.755, 18.057], [0.395, 7.271, 23.186], [5.593, 7.279, 19.679], [4.149, 8.508, 19.47], [9.146, 0.863, 23.61], [9.155, 9.433, 19.898], [7.399, 5.796, 21.803], [2.144, 4.682, 22.093], [3.899, 3.272, 21.607], [10.388, 1.521, 18.959], [10.149, 4.629, 15.421], [3.321, 7.969, 16.31], [3.494, 2.425, 16.058], [7.941, 6.929, 14.241], [3.212, 3.902, 17.72], [0.189, 9.642, 17.839], [9.134, 5.42, 12.674], [1.77, 6.118, 16.21], [5.813, 10.513, 14.173], [7.311, 8.999, 14.664], [0.549, 4.322, 12.458], [7.009, 1.989, 14.05], [7.382, 9.609, 17.848], [3.145, 7.237, 12.823], [6.759, 3.185, 15.98], [9.304, 7.319, 15.866], [9.38, 9.445, 15.101], [2.296, 8.761, 14.381], [9.524, 2.712, 13.493]]}, "notes_on_the_results": {"known_limit": "Where our DFT code holds a lanthanide's 4f shell in the core, it uses pslibrary's PAW files with an added f projector. That projector was set by agreement with VASP, so a repeat in VASP isn't wholly independent. "}, "run_times": ["melt and quench of 2 cells with the learned potential PET-MAD, 64 runs (164 atoms): 2,358 to 5,002 s each on 4 vCPUs (AMD EPYC, Intel Xeon).", "r²SCAN relaxation in our DFT code, 128 runs (164 atoms): 153 to 1,364 s each on 16 vCPUs (AMD EPYC, Intel Xeon).", "HSE06 single point in our DFT code, 4 runs (164 atoms): 832 to 1,126 s each on 16 vCPUs (AMD EPYC, Intel Xeon)."]}